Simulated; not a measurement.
{"formula": "KAgScBr6", "space_group": "C2", "property": "refractive index and optical absorption", "method": {"name": "r²SCAN+rVV10 by independent particles, moved to HSE06's gap, without excitons, local fields, phonons or spin–orbit coupling", "program": "dft", "known_error": "We have no test on magnets, and in our tests on 54 other crystals with direct gaps over 1.2 eV, it missed the refractive index measured below the gap by 3% on average."}, "notes": ["The onsets share the error of HSE06's gap. We have no test on such magnets, and in our tests on 44 magnetic insulators of 3d metals HSE06 missed the measured gap by 0.7 eV on average.", "The remaining notes are on the crystal's structure and ground state.", "Without a U, the gap in r²SCAN+rVV10 of a compound with moments on an open d shell can be several times too narrow.", "r²SCAN+rVV10 can choose the wrong magnetic order, or give one to a crystal that really has none."], "caution": "Some of these results are doubtful; see the notes after them.", "structure": {"cell": {"a": 7.332, "b": 11.535, "c": 6.879, "beta": 95.07}, "sites": [["K", "2a", 0, 0, 0], ["Ag", "2b", 0, 0.3169, 0.5], ["Sc", "2b", 0, 0.6621, 0.5], ["Br", "4c", 0.1166, 0.484, 0.7349], ["Br", "4c", 0.1718, 0.7977, 0.7483], ["Br", "4c", 0.1987, 0.1605, 0.6979]], "relaxed_in": "r²SCAN+rVV10", "starting_structure": "a calculated one from the Alexandria database"}, "values": {"refractive_index_at_long_wavelengths": 2.14, "electronic_permittivity": 4.56, "refractive_index_at_589_nm": 1.81, "refractive_index_at_589_nm_by_polarisation": {"along b": 1.67, "at 15° from a": 1.77, "at 20° from c": 2.15}, "birefringence_at_long_wavelengths": 0.441, "birefringence_at_589_nm": 0.488, "abbe_number": null, "onset_of_direct_absorption_at_1_per_μm_eV": 1.24, "onset_above_band_gap_eV": 0.12, "onset_of_direct_absorption_at_10_per_μm_eV": 1.24, "direct_absorption_at_589_nm_per_μm": 19, "efficiency_of_an_ideal_solar_cell_0.5_μm_thick_by_direct_absorption_percent": 24.8}, "ground_state": {"method": "r²SCAN+rVV10", "program": "dft", "energy_above_hull_meV_per_atom": 52, "magnetic_order": "antiferromagnetic"}, "notes_on_the_results": {"notes": ["Every transition is moved up by 0.72 eV, which makes the least direct gap 1.24 eV, as in HSE06. The band gap in HSE06 is 1.12 eV, and without phonons nothing is absorbed between the two.", "The transition across r²SCAN+rVV10's least direct gap is weak: its Kane energy 2|p|²/m is 0.02 eV, as a mean over polarisations. No transition at that point up to 3.0 eV higher has a mean Kane energy of 1 eV. But absorption is strong just above that gap, so the transition across the least direct gap doesn't describe the edge.", "Up to 8 eV, the mean ε₂, smoothed by 0.1 eV, has peaks of 3.5 at 2.0 eV, 1.3 at 3.8 eV, 2.7 at 5.0 eV and 3.3 at 7.0 eV.", "Light of 589 nm lies above the direct gap, so the index there is the real part of a complex one, which we haven't tested and which can change fast with the wavelength. The mean index doesn't rise from 656 nm to 486, where it is 2.72 and 1.61, so it has no Abbe number.", "Sunlight (AM1.5G) offers 43.7 mA/cm² above the band gap of 1.12 eV, of which a film 500 nm thick on a mirror, with no reflection at its front, absorbs 32.8 by direct transitions. With only the radiative loss of a perfect absorber with that gap, a film's efficiency would be 24.8%. That is as uncertain as the absorption near the edge.", "The shift exceeds the gap that it corrects, so the strength of the absorption near the edge is uncertain. Where that absorption is strong, the index is uncertain too, even at long wavelengths. In a magnet one shift for all transitions is crude, and those within an ion's own shell, which colour many such crystals, are missing."]}, "run_times": {"this_property": ["HSE06 single point with band energies (18 atoms, 12 k-points, bands at 11 k-points, spin-polarised): 2.2 min on 16 vCPUs (Intel Xeon).", "r²SCAN+rVV10 single point with independent-particle optics (18 atoms, 72 k-points, 191 bands, k·p interpolation between the k-points, spin-polarised): 3.0 min on 16 vCPUs (Intel Xeon).", "r²SCAN+rVV10 single point with independent-particle optics (18 atoms, 72 k-points, 1 k-point for the optics, 40 empty bands, spin-polarised): 55 s on 16 vCPUs (Intel Xeon).", "Together these used 98 vCPU-minutes."]}}